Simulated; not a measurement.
{"formula": "Ag3BiF7", "space_group": "Cm", "property": "band gap", "method": {"name": "HSE06, without phonons or spin–orbit coupling, but for the values that name the coupling", "program": "dft", "known_error": "We have no test on such magnets, and in our tests on 44 magnetic insulators of 3d metals HSE06 missed the measured gap by 0.7 eV on average."}, "notes": ["Whether the gap is direct is judged in the zone of the magnetic cell, which is twice as large as the crystal's primitive cell and folds its bands.", "That is with the moments along c, and is only an estimate, since a magnet's band edges may be other states in the two methods.", "The remaining notes are on the crystal's structure and ground state.", "r²SCAN can choose the wrong magnetic order, or give one to a crystal that really has none."], "caution": "The crystal's structure or ground state is in some doubt; see the notes after the results.", "values": {"band_gap_eV": 0.77, "gap_type": "direct", "least_direct_gap_eV": 0.77, "band_gap_with_spin_orbit_eV": 0.73, "sizes_of_the_largest_moments_within_atomic_spheres_μB": {"Ag": 0.32, "F": 0.16}}, "structure": {"cell": {"a": 7.962, "b": 7.844, "c": 6.838, "beta": 126.21}, "sites": [["Ag", "2a", 0, 0, 0], ["Ag", "4b", 0.0131, 0.2405, 0.5023], ["Bi", "2a", 0.5306, 0, 0.9719], ["F", "2a", 0.2182, 0, 0.8634], ["F", "2a", 0.5811, 0, 0.6328], ["F", "2a", 0.9181, 0, 0.2888], ["F", "4b", 0.0873, 0.2947, 0.2296], ["F", "4b", 0.4001, 0.2482, 0.7408]], "relaxed_in": "r²SCAN", "starting_structure": "a calculated one from the Alexandria database"}, "ground_state": {"method": "r²SCAN", "program": "dft", "energy_above_hull_meV_per_atom": 39, "band_gap_eV": 0.38, "band_gap_with_spin_orbit_eV": 0.34, "magnetic_order": "antiferromagnetic", "kind_of_order_is_decided_in_this_method": false}, "notes_on_the_results": {"notes": ["The gap with spin–orbit coupling is HSE06's, less the 0.04 eV that the coupling takes from the gap in r²SCAN on this structure.", "The coupling changes the ground state's gap, and its direct gaps on average, by so little that the bands are taken not to be inverted by it.", "The remaining notes are on the crystal's structure and ground state.", "The magnetic order is undecided, since the lowest states are too close to rank with confidence.", "The gap depends on the order: in r²SCAN and on the same k-points, another state, with a net moment of 1.0 μB per formula unit, has a gap that is 0.18 eV narrower."]}, "run_times": {"this_property": ["HSE06 single point with band energies (22 atoms, 18 k-points, bands at 8 k-points, spin-polarised): 2.2 min on 16 vCPUs (AMD EPYC).", "PBEsol+U single point, 2 runs (22 atoms, 8 k-points, spin-polarised): 9 to 13 s each on 4 vCPUs (AMD EPYC).", "PBEsol+U search for the lowest filling of the orbitals (22 atoms, 8 k-points, spin-polarised, light settings): 25 s on 4 vCPUs (AMD EPYC).", "HSE06 single point with band energies (22 atoms, 18 k-points, bands at 8 k-points, spin-polarised): 6.4 min on 16 vCPUs (AMD EPYC).", "Together these used 2.3 vCPU-hours."]}}